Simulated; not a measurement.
{"formula": "YFe2Si2B", "space_group": "P4/mmm", "property": "magnetic ordering temperature, exchange couplings and magnons", "method": {"name": "r²SCAN linear response, with a classical Monte Carlo", "program": "The DFT code and UppASD 6.0.2"}, "notes": ["The spins are turned slightly, with all the electrons free to relax, and the energy is mapped on E = −Σ J e·e over pairs of unit vectors, so a positive J favours parallel spins.", "The response is on a k-mesh of 1,372 points, with 72 empty bands and a smearing of 0.1 eV.", "The model leaves out anisotropy, which can hold a collinear order against a small gain.", "The Curie–Weiss temperature is much rougher than an ordering temperature, and can have the wrong sign where couplings compete.", "A coupling's neighbours are the number of such pairs that an atom of its first site has, on average.", "The remaining notes are on the crystal's structure and ground state.", "r²SCAN puts the magnetic metals Cr, Fe and Co too low in energy beside many of their compounds, so one that has been made can seem unstable, most of all where that element is among its competing phases.", "r²SCAN can give a metal moments that are too large, or that the real one lacks, and can choose the wrong order."], "caution": "Some of these results are doubtful; see the notes after them.", "values": {"curie_temperature_K": null, "mean_field_temperature_K": null, "curie_weiss_temperature_K": 821, "model_keeps_the_order": false, "magnon_bandwidth_meV": null, "mean_spins_with_what_they_induce_μB": {"Fe": 1.67}, "chief_couplings": [{"pair": "Fe–Fe", "distance_Å": 2.8, "neighbours": 4, "J_meV": 83.7}, {"pair": "Fe–Fe", "distance_Å": 3.96, "neighbours": 2, "J_meV": -39.3}, {"pair": "Fe–Fe", "distance_Å": 3.96, "neighbours": 2, "J_meV": 10.1}, {"pair": "Fe–Fe", "distance_Å": 5.17, "neighbours": 2, "J_meV": 5.1}, {"pair": "Fe–Fe", "distance_Å": 5.59, "neighbours": 4, "J_meV": -19.8}, {"pair": "Fe–Fe", "distance_Å": 5.88, "neighbours": 8, "J_meV": -6.2}, {"pair": "Fe–Fe", "distance_Å": 6.26, "neighbours": 8, "J_meV": 3.1}, {"pair": "Fe–Fe", "distance_Å": 6.51, "neighbours": 4, "J_meV": 6.4}, {"pair": "Fe–Fe", "distance_Å": 6.51, "neighbours": 4, "J_meV": 3.3}]}, "structure": {"cell": {"a": 3.956, "c": 5.169}, "sites": [["Y", "1a", 0, 0, 0], ["Fe", "2e", 0, 0.5, 0.5], ["Si", "2h", 0.5, 0.5, 0.2326], ["B", "1b", 0, 0, 0.5]], "relaxed_in": "r²SCAN", "starting_structure": "a calculated one from the Alexandria database"}, "ground_state": {"method": "r²SCAN", "program": "dft", "energy_above_hull_meV_per_atom": 80, "magnetic_order": "ferromagnetic"}, "notes_on_the_results": {"notes": ["In this calculation it is a metal. The moment on B (0.12 μB) counts as induced, and not as a spin.", "All of one atom's couplings add up to: Fe +212 meV. The model fades them out between 7 and 14 Å, and each sum is of the faded ones, though the chief couplings are given whole.", "Cooled in UppASD, the model ends in another collinear order, 9.0 meV per spin below this order. That gain is 7.8% of the cooled state's energy. In that state the Fe–Fe pairs at 2.80 Å that are parallel in this order have a mean cosine of 0.00, and the Fe–Fe pairs at 5.59 Å that are parallel in this order have a mean cosine of −1.00.", "In a classical Monte Carlo (UppASD) the cooled state orders at 252 K, against 891 K in mean field. Since that state isn't the collinear order that was calculated, neither of its temperatures is given as a value. Couplings from small turns may not hold so far from the calculated order, so they suggest only that turning some spins would lower it."]}, "run_times": {"this_property": ["r²SCAN single point (6 atoms, 192 k-points, spin-polarised, light settings): 6 s on 4 vCPUs (AMD EPYC).", "r²SCAN single point with exchange couplings (6 atoms, 1,372 k-points, spin-polarised): 6.0 min on 16 vCPUs (AMD EPYC).", "UppASD, classical Heisenberg Monte Carlo temperature scan with the model's ground state (2 spins and 292 couplings per cell, supercells of some thousands of spins): 39 s on 16 vCPUs (AMD EPYC).", "Together these used 1.8 vCPU-hours."]}}